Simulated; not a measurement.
{"formula": "Ag4AuZn8", "space_group": "Pmm2", "property": "relaxed structure and formation energy", "method": {"name": "r²SCAN", "program": "dft", "known_error": "On alloys and other crystals with few anions or none in our tests, it missed measured formation enthalpies by 0.05 eV per atom and volumes by 1.5% on average. Its competing phases and elements may have used any of our builds. Put on one zero, their energies agreed within 0.13 meV per atom in nine of ten, but about one magnetic run in fifty ended in another state."}, "notes": ["A learned potential took the relaxation's first steps, and DFT finished it. No distortion of lower symmetry was looked for, except any that an order of spins or orbitals brings, so the crystal may be unstable against one.", "The values with spin–orbit coupling rest on a further run, with no atom moved. All the others leave it out.", "The hull is built from a list of measured and predicted phases of these elements, in the same method. Most of those were relaxed by a learned potential and then loosely by DFT, which in a few left the potential's cell as it was.", "In our tests the cohesive energies of 22 transition metals missed by 0.4 eV per atom on average, and a compound carries its elements' errors in proportion.", "The states at the Fermi level are averaged over about 0.1 eV.", "A label such as Ag1 counts that element's sites, in the structure's order.", "The formation energy is relative to fcc Ag, fcc Au and hcp Zn.", "Our list of phases has no other structure of this formula, so none was compared."], "caution": "Some of these results are doubtful; see the notes after them.", "values": {"formation_energy_eV_per_atom": -0.028, "energy_above_hull_meV_per_atom": 63, "cohesive_energy_eV_per_atom": 2.08, "band_gap_eV": 0.0, "states_at_fermi_level_per_eV_per_atom": 0.21, "unenhanced_sommerfeld_coefficient_mJ_per_K2_per_mol_of_atoms": 0.5, "density_g_per_cm3": 9.45, "volume_Å3_per_atom": 15.56, "magnetic_order": "none", "formation_energy_with_spin_orbit_eV_per_atom": -0.03, "band_gap_with_spin_orbit_eV": 0.0, "states_at_fermi_level_with_spin_orbit_per_eV_per_atom": 0.21, "dimensions_of_bonding": 3, "is_polar": true, "nearest_neighbours_Å": {"Au–Zn": 2.51, "Zn–Zn": 2.55, "Ag–Zn": 2.64}, "neighbours": {"Ag1": "8 Zn (2 at 2.64, 4 at 2.69 and 2 at 2.70 Å) and 4 Ag (2 at 2.99 and 2 at 3.04 Å) [anticuboctahedron]", "Ag2": "10 Zn at 2.64 to 3.04 Å and 4 Ag (2 at 2.99 and 2 at 3.04 Å)", "Ag3": "10 Zn at 2.65 to 2.84 Å and 2 Ag at 2.99 Å [anticuboctahedron]", "Ag4": "8 Zn (4 at 2.84, 2 at 2.97 and 2 at 3.37 Å), 2 Ag at 2.99 Å and 4 Au at 3.01 Å", "Au": "5 Zn (1 at 2.51, 2 at 2.63 and 2 at 2.67 Å), 2 Au at 2.99 Å and 4 Ag at 3.01 Å", "Zn1": "8 Zn (2 at 2.55, 4 at 2.66 and 2 at 2.99 Å) and 4 Ag (2 at 2.65 and 2 at 3.03 Å) [distorted anticuboctahedron]", "Zn2": "1 Au at 2.51 Å, 4 Zn (2 at 2.65 and 2 at 2.99 Å) and 6 Ag (2 at 2.68 and 4 at 2.84 Å)", "Zn3": "6 Zn (2 at 2.65, 2 at 2.95 and 2 at 2.99 Å) and 6 Ag (4 at 2.73 and 2 at 2.97 Å) [anticuboctahedron]", "Zn4": "2 Au at 2.67 Å, 8 Zn (4 at 2.71, 2 at 2.78 and 2 at 2.99 Å) and 2 Ag at 3.37 Å", "Zn5": "4 Zn (2 at 2.55 and 2 at 2.99 Å) and 6 Ag at 2.64 Å", "Zn6": "2 Au at 2.63 Å, 2 Ag at 2.70 Å and 8 Zn (4 at 2.71, 2 at 2.77 and 2 at 2.99 Å) [anticuboctahedron]", "Zn7": "6 Ag (4 at 2.69 and 2 at 3.04 Å) and 6 Zn (2 at 2.77, 2 at 2.78 and 2 at 2.99 Å)", "Zn8": "8 Zn (4 at 2.66, 2 at 2.95 and 2 at 2.99 Å) and 4 Ag (2 at 2.84 and 2 at 2.88 Å)"}, "lowest_mixture_of_other_formulas": [{"formula": "Ag6Zn7", "space_group": "R-3m", "share_of_atoms": 0.6, "formation_energy_eV_per_atom": -0.052, "structure_is_from": "Alexandria"}, {"formula": "AuZn3", "space_group": "Pm-3n", "share_of_atoms": 0.308, "formation_energy_eV_per_atom": -0.18, "structure_is_from": "the Materials Project"}, {"formula": "AgZn2", "space_group": "Fd-3m", "share_of_atoms": 0.092, "formation_energy_eV_per_atom": -0.048, "structure_is_by_analogy": true}], "energy_above_that_mixture_meV_per_atom": 63}, "structure": {"cell": {"a": 2.988, "b": 4.341, "c": 15.594}, "sites": [["Ag", "1a", 0, 0, 0], ["Ag", "1b", 0, 0.5, 0.1367], ["Ag", "1c", 0.5, 0, 0.4128], ["Ag", "1d", 0.5, 0.5, 0.623], ["Au", "1a", 0, 0, 0.7169], ["Zn", "1a", 0, 0, 0.2722], ["Zn", "1a", 0, 0, 0.5558], ["Zn", "1b", 0, 0.5, 0.4582], ["Zn", "1b", 0, 0.5, 0.8165], ["Zn", "1c", 0.5, 0, 0.1398], ["Zn", "1c", 0.5, 0, 0.856], ["Zn", "1d", 0.5, 0.5, -0.0333], ["Zn", "1d", 0.5, 0.5, 0.295]], "relaxed_in": "r²SCAN", "before_relaxation": {"source": "a calculated one from the Alexandria database", "space_group": "Pmm2", "cell": {"a": 2.911, "b": 4.419, "c": 16.759}, "sites": [["Ag", "1a", 0, 0, 0], ["Ag", "1b", 0, 0.5, 0.1872], ["Ag", "1c", 0.5, 0, 0.4344], ["Ag", "1d", 0.5, 0.5, 0.6416], ["Au", "1a", 0, 0, 0.7298], ["Zn", "1a", 0, 0, 0.2907], ["Zn", "1a", 0, 0, 0.5758], ["Zn", "1b", 0, 0.5, 0.488], ["Zn", "1b", 0, 0.5, 0.8296], ["Zn", "1c", 0.5, 0, 0.1427], ["Zn", "1c", 0.5, 0, 0.8653], ["Zn", "1d", 0.5, 0.5, 0.0374], ["Zn", "1d", 0.5, 0.5, 0.3333]]}}, "notes_on_the_results": {"notes": ["The crystal's relaxation moved far from the starting structure.", "No lower state came from starting with parallel spins."]}, "run_times": {"relaxation_and_ground_state": ["The learned potential PET-MAD, first guess at the structure, which DFT may not use (13 atoms): 16 s on 4 vCPUs (AMD EPYC).", "r²SCAN single point, 4 runs (13 atoms): from 25 s (168 k-points, light settings) to 45 s (168 k-points, spin-polarised, light settings) on 4 vCPUs (Intel Xeon), summing to 2.3 min.", "r²SCAN single point (13 atoms, 432 k-points): 42 s on 16 vCPUs (Intel Xeon).", "r²SCAN relaxation, 2 runs (13 atoms): 37 s (432 k-points, 5 steps) and 45 s (196 k-points, 11 steps) on 16 vCPUs (Intel Xeon).", "r²SCAN single point with band energies (13 atoms, 224 k-points, bands at 222 k-points): 46 s on 16 vCPUs (Intel Xeon).", "r²SCAN single point with density of states (13 atoms, 120 k-points, 960-point k-mesh for the density of states): 14 s on 16 vCPUs (AMD EPYC).", "r²SCAN+SOC single point with density of states (13 atoms, 120 k-points, 960-point k-mesh for the density of states): 49 s on 16 vCPUs (AMD EPYC).", "Together these used 72 vCPU-minutes."]}}